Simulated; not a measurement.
{"film": "amorphous In–Ga–Zn oxide (In:Ga:Zn = 1:4:1)", "defect": "one added H", "method": "Plane-wave PAW DFT in VASP 6.6.1, with the potentials In_d, Ga_d_GW, Zn, O and H, at 450 eV, in a periodic amorphous cell of about 72 metal atoms, made self-consistent at the one k-point (¼, ¼, ¼). Each run begins with a rough one in PBEsol, which in a charged cell gives a BRMIX warning, as it starts from neutral atoms. Every run is a single point at a structure that r²SCAN relaxed in our DFT code, in a cell that a learned potential had quenched. A defect's structure is a minimum from a search about one site. It needn't be the lowest there, nor its charge the stable one. The cell has one defect for about 100 O, and a uniform background cancels any charge. Its O are matched to the perfect film's by the least movement, which also names any vacant site, and a distance from the defect is from the nearest of that site and its H. r²SCAN and LAK are meta-GGAs, and HSE06 is a screened hybrid. A shift is a core electron's binding energy, as XPS sees it, less its element's mean in the perfect cell. An initial-state shift has no hole, and is that of the depth of r²SCAN's 1s level, for the metals too. A shift with the hole comes from the cost in total energy of taking an electron from one atom's O 1s, In 3d, Ga 2p or Zn 2p shell and out of the cell, while the valence electrons relax, without spin, and the atoms and the other core electrons are held. That cost less the 1s level's depth is set against its mean over eight O, or two atoms of that metal, drawn at random from the perfect cell, and the difference is added to the initial-state shift. A defect's cell is aligned with the perfect one on the levels of the half of the atoms that lie furthest from the defect. The atoms described are any hydroxyl's O, the nearest metal to any H on metal and, where electrons are trapped, the nearby metal or pair of metals whose spheres gain most s electrons in r²SCAN. Beside an H, those must also match the metals that hold the electrons in our DFT code. If that leaves no O or no metal, the most changed one is added, which is that within 4 Å whose 1s level the defect moves most, up or down. In, Ga and Zn count as bonded to O within 2.65, 2.35 and 2.5 Å, and to H within 2.45, 2.2 and 2.25, and H to O within 1.3.", "film's_making": "The film is modelled by 8 cubic, periodic and stoichiometric cells of 174 atoms, with no surface and no hydrogen of their own. A learned potential cooled each from a melt, at 10 K/ps from 1,900 to 700 K, at no pressure. r²SCAN relaxed the cells to zero pressure, though a cube keeps a shear stress of about 1 GPa, and aged them: it put a vacancy (neutral, and +2) or a proton at each O, or a hydride beside each metal atom, relaxed, undid that and relaxed again, and kept any form that was over 0.04 eV lower with no O–O or metal–metal bond. A wider search can still find lower ones. A sputtered or ALD film isn't made so, and its structure may differ.", "known_errors": "An initial-state shift can have the wrong sign beside a defect: in our first 450 or so defects, r²SCAN's hole added 0.4 to 1.0 eV at a hydroxyl, and took 0.3 to 1.0 eV from a metal with trapped electrons, 0.2 ± 0.1 from a hydride's metal and 0.1 ± 0.2 from an O beside a vacancy. Beside a charged defect that was alone, with no free carriers, the shifts would be roughly 0.2 eV higher for each positive charge and lower for each negative one, which can be 100% of them, and that isn't added. The few drawn atoms leave the zero of the shifts with a hole unsure by about 0.04 eV, or 8% of a shift of 0.5 eV. In five defects' cells, a cutoff of 600 eV or four k-points moved r²SCAN's shifts by at most 0.01 eV, or 2% of their mean size. Between gases, such shifts were within about 5% of those of PySCF with all electrons, though each metal had only two or three gases. No larger cell was tried, and no second code has repeated a film.", "lab_check": "Against hydroxyls' measured O 1s shifts in eight crystalline hydroxides and oxyhydroxides, r²SCAN's were 14% (0.16 eV) off on average, mostly too small, which passes our bar of 25%. LAK's and HSE06's were 12% off. In amorphous InGaZnO₄, ZnGa₂O₄ and ZnAl₂O₄, seven separations of O 1s from a metal's line, less the same in that metal's own oxide, were 92% (0.23 eV) off in r²SCAN, which misses that bar, though the sources themselves scatter by 0.1 to 0.3 eV. The shifts of metal–metal bonds in GaSe and InSe had the right sign and were 33% too small, but are too few for a test. No shift at a vacancy or a hydride was checked.", "series": "XPS shifts: added H atoms in amorphous In–Ga–Zn oxide (In:Ga:Zn = 1:4:1)", "cell": {"name": "cell 4, site 159", "atoms_with_no_defect": "In12 Ga48 Zn12 O102", "side_Å": 12.87, "film's_density_g/cm³": 5.53}, "charge": "−1", "hydrogen_is": "H on metal", "atoms_within_4_Å_of_the_defect_or_described_below,_by_their_numbers_in_this_cell,_xyz_in_Å": "H 174: 0.00 0.00 0.00; In 1: 0.29 -0.57 -1.62; O 96: -0.02 0.36 2.37; O 119: 2.08 1.35 0.02; Ga 35: -1.27 1.50 1.64; O 98: -0.35 1.78 -1.90; O 163: -0.29 -2.46 -1.02; In 3: 2.02 0.24 1.76; O 90: -2.57 0.86 0.47; Ga 32: 0.84 2.57 -0.66; Zn 66: -2.20 1.14 -1.40; O 132: -0.33 2.82 0.72; O 120: -1.93 -0.60 -2.32; O 159: 2.41 -1.36 -1.43; O 95: 2.26 -1.90 1.42; In 4: 1.41 -3.20 -0.11; Ga 19: -0.01 -0.92 3.69; O 81: 0.51 -0.36 -3.78; O 154: -1.02 -2.26 2.94; In 9: 3.74 0.54 -0.92", "about_this_form": ["This form came from a search for H on metal, which usually isn't the lowest at this charge: in r²SCAN a hydroxyl beside a metal–metal bond is often lower."], "atoms": [{"line": "O 1s of atom 119", "is": "the most changed O within 4 Å", "neighbours_(and_how_many_O_each_metal_has)": "Ga at 1.86 Å (4 O), In at 2.07 Å (5 O), In at 2.08 Å (6 O)", "from_the_defect_Å": 2.48, "in_the_perfect_film": "Ga at 1.91 Å (4 O), In at 2.15 Å (6 O), In at 2.18 Å (6 O), In at 2.41 Å (6 O)", "moved_from_there_Å": 0.62, "initial-state_shift_in_r²SCAN_eV": -0.18, "of_which_the_change_from_the_perfect_film_eV": -0.93, "shift_with_the_hole_eV": {"r²SCAN": -0.23, "LAK": -0.24, "HSE06": -0.21}}, {"line": "In 3d of atom 1", "is": "the nearest metal to an H on metal", "neighbours": "O at 2.07, 2.17, 2.27, 2.32 and 2.46 Å; H at 1.75 Å; nearest metal Ga at 2.98 Å", "from_the_defect_Å": 1.75, "in_the_perfect_film": "O at 2.03, 2.13, 2.22, 2.26, 2.41 and 2.41 Å; nearest metal Ga at 3.00 Å", "moved_from_there_Å": 0.21, "initial-state_shift_in_r²SCAN_eV": -0.32, "of_which_the_change_from_the_perfect_film_eV": -0.74, "shift_with_the_hole_eV": {"r²SCAN": -0.44, "LAK": -0.44, "HSE06": -0.49}}], "other_atoms_within_4_Å": {"columns": "the atom (and its neighbours), its distance from the defect in Å, its initial-state shift in r²SCAN, and the change in that from the perfect film, in eV", "rows": ["O 96 (InGa2) 2.40 0.02 -0.18", "Ga 35 (4 O) 2.56 0.00 -0.12", "O 98 (InGa2Zn) 2.63 0.10 -0.58", "O 163 (In3) 2.68 -1.16 -0.46", "In 3 (5 O, was 6 O) 2.68 0.15 -0.24", "O 90 (Ga2Zn) 2.75 0.31 -0.15", "Ga 32 (4 O) 2.78 0.04 -0.41", "Zn 66 (4 O) 2.84 -0.20 -0.15", "O 132 (Ga2Zn) 2.93 0.07 -0.29", "O 120 (InGaZn2) 3.07 -0.21 -0.04", "O 159 (In3Ga) 3.11 0.09 -0.08", "O 95 (In2GaZn) 3.28 0.18 -0.04", "In 4 (6 O) 3.50 -0.27 0.03", "Ga 19 (4 O) 3.80 0.12 -0.10", "O 81 (InGa2) 3.83 0.16 -0.07", "O 154 (Ga3) 3.84 0.62 0.04", "In 9 (6 O) 3.89 -0.29 -0.28"]}, "initial-state_shifts_in_r²SCAN_of_the_cell's_102_O": {"mean_change_from_the_perfect_film_of_the_11_within_4_Å_eV": -0.25, "greatest_eV": {"here": 0.93, "at_the_same_sites_in_the_perfect_film": 0.89}, "number_over_+0.8_eV": {"here": 3, "at_the_same_sites_in_the_perfect_film": 3}}, "rough_addition_to_the_shifts_beside_the_defect_if_it_were_alone,_with_no_background_or_free_carriers,_as_a_point_charge_in_the_film's_calculated_static_permittivity_eV": -0.22, "mean_seconds_for_one_hole_on_16_vCPUs,_with_the_last_two_starting_from_r²SCAN's_orbitals": {"the start in PBEsol": 206, "r²SCAN": 310, "LAK": 360, "HSE06": 2234}, "run_times": ["r²SCAN ground state, with core levels and field gradients, in VASP, 2 runs (174 to 175 atoms): 606 to 909 s each on 16 vCPUs (AMD EPYC, Intel Xeon).", "single points with a core hole in r²SCAN, then LAK, then HSE06, in VASP, 2 runs (175 atoms): 2,751 to 3,471 s each on 16 vCPUs (AMD EPYC, Intel Xeon).", "LAK ground state, with core levels and field gradients, in VASP (175 atoms): 1,674 s on 16 vCPUs (Intel Xeon).", "HSE06 ground state, with core levels and field gradients, in VASP (175 atoms): 2,697 s on 16 vCPUs (AMD EPYC)."]}